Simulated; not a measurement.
{"formula": "Ba2Pt3AuIn4", "space_group": "P-4m2", "property": "Mössbauer parameters", "of": {"nucleus": "197Au"}, "method": {"name": "r²SCAN", "program": "dft", "known_error": "Those of linear gold(I) were 11 to 38% too small, and those of square-planar gold(III) up to 1.9 mm/s off, most of all where the measured one is near zero."}, "notes": ["Spin–orbit coupling is left out, which can move the gradients at and beside Pt, Au and In. In our tests it moved some heavy elements' by next to nothing, and Bi's in Bi₂Se₃ by over half.", "The line was fitted to shifts from −1.47 to +2.45 mm/s, so one outside that range may be further off."], "structure": {"cell": {"a": 4.902, "c": 10.421}, "sites": [["Ba", "2g", 0, 0.5, 0.2389], ["Pt", "1a", 0, 0, 0], ["Pt", "2g", 0, 0.5, 0.6203], ["Au", "1b", 0.5, 0.5, 0], ["In", "1c", 0.5, 0.5, 0.5], ["In", "1d", 0, 0, 0.5], ["In", "2g", 0, 0.5, 0.8778]], "relaxed_in": "r²SCAN", "starting_structure": "a calculated one from the Alexandria database"}, "values": {"sites": {"Au": {"isomer_shift_mm_per_s": null, "quadrupole_splitting_mm_per_s": 2.49, "Vzz_1e21_V_per_m2": 23.5, "asymmetry": 0, "Vzz_axis": "along c"}}}, "ground_state": {"method": "r²SCAN", "program": "dft", "energy_above_hull_meV_per_atom": 23, "magnetic_order": "none"}, "notes_on_the_results": {"notes": ["The parameters are for atoms at rest. Velocities are for the γ ray of 77.3 keV. The splitting has the sign of eQVzz, for the ground level's tabulated quadrupole moment Q of +547 mb (Stone, IAEA, INDC(NDS)-0833, 2021).", "At Au the isomer shift comes out as +4.66 mm/s.", "By Löwdin's projections in the DFT code, Au's d orbitals hold 9.67 electrons, and dxy + dx²−y² − (dxz + dyz)/2 − dz² is −0.01, with z along the axis of Vzz. These counts move charge from anions to cations, so they compare only between sites with like neighbours, and to about 0.03 electron. A positive imbalance makes Vzz more positive, but uneven p orbitals, which aren't counted, often outweigh it.", "The isomer shift is against a source in Pt, from the density at the nucleus by a straight line that is fitted to the measured shifts of 12 sites. It misses those by nearly a fifth of their range, so the shift isn't given as a value."]}, "run_times": {"this_property": ["r²SCAN single point with electric field gradients (10 atoms, 1,568 k-points): 3.8 min on 4 vCPUs (Intel Xeon).", "r²SCAN single point with electric field gradients on a coarser k-mesh as a check (10 atoms, 726 k-points): 36 s on 4 vCPUs (Intel Xeon).", "r²SCAN single point (10 atoms, 384 k-points): 82 s on 4 vCPUs (AMD EPYC).", "Together these used 23 vCPU-minutes."]}}